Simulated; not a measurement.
{"formula": "Sr2ZnNbO6", "space_group": "P2_1/c", "property": "magnetic ground state among collinear orders", "method": {"name": "r²SCAN", "program": "dft", "known_error": "On oxides and halides that come out as metals without a U in our tests, it told rightly whether a magnet has a net moment or is an antiferromagnet in 25 of 44, and gave moments to 32 of 38 that have no magnetic order. Its competing phases and elements may have used any of our builds. Put on one zero, their energies agreed within 0.13 meV per atom in nine of ten, but about one magnetic run in fifty ended in another state."}, "notes": ["The moments are spins alone, and a site's is that within a sphere whose radius is about 0.4 of its atom's shortest bond.", "A label such as O1 counts that element's sites, in the structure's order.", "r²SCAN can give a metal moments that are too large, or that the real one lacks, and can choose the wrong order."], "caution": "Some of these results are doubtful; see the notes after them.", "structure": {"cell": {"a": 5.644, "b": 5.613, "c": 9.745, "beta": 125.4}, "sites": [["Sr", "4e", 0.247, 0.0139, 0.7494], ["Zn", "2a", 0, 0, 0], ["Nb", "2d", 0.5, 0, 0.5], ["O", "4e", 0.209, 0.2265, 0.4743], ["O", "4e", 0.2484, 0.7336, 0.474], ["O", "4e", 0.3038, 0.0049, 0.254]], "relaxed_in": "r²SCAN", "starting_structure": "a calculated one from the Alexandria database"}, "values": {"magnetic_order": "ferromagnetic", "kind_of_order_is_decided_in_this_method": true, "net_moment_μB_per_formula_unit": 1.0, "magnetisation_T": 0.093, "site_moments_μB": {"Zn": 0.15, "O1": 0.14, "O2": 0.15, "O3": 0.14}, "spin_polarisation_at_fermi_level_percent": -92, "whole_band_gap_of_the_insulating_spin_eV": 4.23, "list_of_orders": [{"order": "parallel spins", "energy_meV_per_magnetic_atom": 0}, {"order": "no moments", "energy_meV_per_magnetic_atom": 33}]}, "ground_state": {"method": "r²SCAN", "program": "dft", "energy_above_hull_meV_per_atom": 69}, "notes_on_the_results": {"notes": ["By their coarse meshes of k-points, the list's energies can be several meV off.", "The polarisation is averaged over about 0.1 eV, and is negative since it favours the minority spin.", "This is the lowest state found from seven collinear starts. The list's distances and energies, per Zn, are from rougher runs with fewer k-points, on the structure relaxed from parallel spins. With the two compared states relaxed and with the full k-points, the best other state lies 28 meV per Zn higher.", "It is a half-metal, with its gap in the majority spin. The polarisation's average reaches an edge of that gap, so the polarisation isn't a half-metal's 100% in the other spin, and the crystal may only be near one. The crystal's carriers and moments are those of holes in its anions' p bands. A functional without exact exchange spreads such holes too far, and so can a hybrid on the same symmetric structure. A real crystal would probably trap them, on single anions or in bonds between two, and not be a magnetic metal."]}}